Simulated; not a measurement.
{"formula": "C30H28S2", "space_group": "P-1", "property": "band gap", "method": {"name": "HSE06, without phonons or spin–orbit coupling, but for the values that name the coupling", "program": "dft", "known_error": ""}, "notes": ["Coordinates of k are in the reciprocal axes of the conventional cell."], "structure": {"cell": {"a": 5.959, "b": 8.033, "c": 12.714, "alpha": 87.51, "beta": 77.7, "gamma": 74.62}, "sites": [["C", "2i", 0.0405, 0.275, 0.2799], ["C", "2i", 0.0625, 0.803, 0.7871], ["C", "2i", 0.0621, 0.0411, 0.1614], ["C", "2i", 0.0852, 0.5682, 0.6648], ["C", "2i", 0.1923, 0.4329, 0.6172], ["C", "2i", 0.2732, 0.1927, 0.2911], ["C", "2i", 0.292, 0.9558, 0.1742], ["C", "2i", 0.3082, 0.271, 0.5701], ["C", "2i", 0.3118, 0.2613, 0.8943], ["C", "2i", 0.3332, 0.6442, 0.2033], ["C", "2i", 0.3523, 0.7576, 0.016], ["C", "2i", 0.3946, 0.0362, 0.2396], ["C", "2i", 0.402, 0.9646, 0.5111], ["C", "2i", 0.4169, 0.7768, 0.1245], ["C", "2i", 0.4538, 0.7916, 0.478], ["H", "2i", 0.0243, 0.0158, 0.8888], ["H", "2i", 0.1408, 0.6648, 0.2161], ["H", "2i", 0.1655, 0.7601, 0.0242], ["H", "2i", 0.2412, 0.7408, 0.7978], ["H", "2i", 0.2309, 0.3904, 0.93], ["H", "2i", 0.2465, 0.1691, 0.9502], ["H", "2i", 0.2498, 0.2593, 0.8196], ["H", "2i", 0.3285, 0.7135, 0.4883], ["H", "2i", 0.3562, 0.2521, 0.3418], ["H", "2i", 0.3793, 0.6531, 0.2812], ["H", "2i", 0.3924, 0.8586, 0.9606], ["H", "2i", 0.4173, 0.513, 0.1715], ["H", "2i", 0.4582, 0.6338, 0.979], ["H", "2i", 0.4274, 0.0237, 0.7481], ["S", "2i", 0.1494, 0.1142, 0.5736]], "relaxed_in": "r²SCAN+rVV10", "starting_structure": "a measured one from the Crystallography Open Database"}, "values": {"band_gap_eV": 2.75, "gap_type": "indirect", "valence_top_at": "zone-boundary point k = (0, 0.5, 0)", "conduction_bottom_at": "zone-boundary point k = (0.5, 0, 0)", "least_direct_gap_eV": 2.86, "least_direct_gap_at": "zone-boundary point k = (0.5, 0, 0)", "band_gap_with_spin_orbit_eV": 2.75}, "ground_state": {"method": "r²SCAN+rVV10", "program": "dft", "energy_above_hull_meV_per_atom": 182, "band_gap_eV": 2.2, "magnetic_order": "none"}, "notes_on_the_results": {"notes": ["Spin–orbit coupling doesn't change the gap in r²SCAN on this structure, and so is taken not to change HSE06's."]}, "run_times": {"this_property": ["HSE06 single point with band energies (60 atoms, 18 k-points, bands at 6 k-points): 26 s on 32 vCPUs (Intel Xeon).", "r²SCAN single point, 2 runs (60 atoms): 7 s (18 k-points) and 23 s (80 k-points) on 16 vCPUs (Intel Xeon).", "r²SCAN single point with band energies, 3 runs (60 atoms, 18 k-points): from 13 s (bands at 15 k-points) to 28 s (bands at 110 k-points) on 16 vCPUs (Intel Xeon), summing to 55 s.", "r²SCAN+SOC single point with band energies (60 atoms, 18 k-points, with a search for the band edges over many further k-points): 43 s on 16 vCPUs (Intel Xeon).", "Together these used 48 vCPU-minutes.", "Of these, the runs added for a study of the band edges with spin–orbit coupling (methods run: r²SCAN, r²SCAN+SOC) used 34 vCPU-minutes.", "A calculation may also rest on runs that weren't added for it."]}}